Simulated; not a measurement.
{"formula": "SrAl4O7", "space_group": "C2/c", "property": "point defect", "of": {"defect": "Cl on O's site", "site": ["O", "4e", 0, 0.475, 0.25]}, "method": {"name": "r²SCAN supercell at one k-point, searched from several starting structures in PBEsol, corrected for its size, and set against HSE06's band edges", "program": "VASP 6.6.1, with our DFT code for the band edges and the permittivity, and pydefect 0.10.1 for the correction", "known_error": "Twenty donors' levels were 0.15 eV from measured ones on average, but the seven deeper than 0.1 eV were 0.4 off and the worst 1.4; formation energies were 0.5 eV off for Schottky and Frenkel pairs, nearly all in halides, and a like calculation of neutral oxygen vacancies was 0.8 eV off."}, "notes": ["The remaining notes are on the crystal's structure and ground state.", "The gap in r²SCAN is typically 20 to 30% too narrow, by our tests."], "caution": "Some of these results are doubtful; see the notes after them.", "values": {"host_band_gap_eV": 5.55, "stable_charges": [1, -1], "further_charges_may_be_stable": true, "transition_levels": [{"charges": "+1/-1", "above_valence_band_eV": 5.4, "below_conduction_band_eV": 0.15}], "formation_energy_with_fermi_level_at_valence_band_top_eV": {"+1": -1.36, "-1": 9.44}, "formation_energy_with_fermi_level_in_mid_gap_eV": 1.41, "growth_for_these_energies": {"favours_the_defect": "most", "chemical_potentials_from_elements_at_0_K_eV": {"Cl": -3.64, "O": -5.52}, "in_equilibrium_with": ["the phases into which the crystal would decompose, in its place", "solid SrAl₁₂O₁₉ from the Materials Project", "solid Sr₄Al₁₄O₂₅ from the Materials Project", "solid SrAl₄ from the Materials Project", "solid SrCl₂ from the Materials Project"]}}, "structure": {"cell": {"a": 13.059, "b": 9.03, "c": 5.549, "beta": 106.18}, "sites": [["Sr", "4e", 0, 0.1894, 0.25], ["Al", "8f", 0.1215, 0.4402, 0.7654], ["Al", "8f", 0.1685, 0.0867, 0.7942], ["O", "4e", 0, 0.475, 0.25], ["O", "8f", 0.119, 0.0377, 0.045], ["O", "8f", 0.1249, 0.259, 0.6704], ["O", "8f", 0.1903, 0.445, 0.0971]], "relaxed_in": "r²SCAN", "starting_structure": "a measured one from the Crystallography Open Database"}, "ground_state": {"method": "r²SCAN", "program": "our DFT code", "energy_above_hull_meV_per_atom": 13, "magnetic_order": "none"}, "notes_on_the_results": {"notes": ["Charges from +1 to −1 were calculated, in a supercell of 96 atoms whose images lie 10.6 Å apart. There, at one mean-value k-point, away from Γ, VASP relaxed twelve defect structures with PBEsol, and then, with r²SCAN, the best at each charge that the defect held. A relaxation stops, often at its first step in the second functional, once it is predicted to gain under 4 meV more in the first or 8 meV in the second, and that gain is counted. One that runs out of steps may have up to 50 meV left. The size correction (after Kumagai and Oba) uses a static permittivity of 5.8 to 9.1 by axis. Of three sites it is on the one that is lowest at a charge of +1, by 0.02 and 0.16 eV in PBEsol. Its other charges were started only there, and on another site its levels may differ. Of the four sites that O has, only three were calculated.", "Aligned by the mean electrostatic potential, HSE06's valence-band top lies 0.84 eV below r²SCAN's, and its conduction-band bottom 0.23 eV above r²SCAN's, whose gap is 4.48 eV with the supercell's settings. Unless it is said below, a deep level stays put while those edges move, so its depth changes by that edge's shift.", "The level (+1/−1) takes more than one electron at once, but there the charge 0 lies 0.03 eV higher by a hydrogen-like estimate, so near that a negative U isn't shown.", "At a charge of +1, it has 3 Al at 2.39 to 2.92 Å, 4 O at 2.88 to 2.91 Å and 1 Sr at 2.89 Å, where O had 3 Al at 1.74 to 2.88 Å, 1 Sr at 2.58 Å and 4 O at 2.78 to 2.81 Å, and 2 Al atoms have moved 0.7 Å away from the defect's site. At a charge of −1, it has 2 Al at 2.17 to 2.65 Å and 1 Sr at 2.71 Å, where O had 2 Al at 1.74 Å and 1 Sr at 2.58 Å, and one Al atom has moved 0.8 Å away from the defect's site.", "These energies put the crystal 13 meV per atom above its competing phases of other formulas, which is within the functional's error, so it is taken as level with them, which narrows the chemical potentials' range or fixes them.", "At a charge of −1 the extra electrons spread widely from each of the search's usual starting structures that settled in PBEsol, whose conduction band lies too low. So three distorted starting structures were relaxed again at a k-point where that band lies 0.82 eV higher. The lowest structure that kept those electrons localised was relaxed in r²SCAN at the usual k-point, and kept them there too.", "Cl₂ and O₂ are taken as no richer than at 1000 K and 1 bar, and all else is at 0 K. With the Fermi level less than 1.36 eV above the valence-band top its energy is below zero, so it would form until it had pushed the Fermi level back.", "Only the nearest neighbours are listed, so longer bonds may be left out. HSE06 often makes so wide a gap too narrow, by a few tenths of an eV or, in the widest, by over 2 eV, so levels may lie further from one edge or both than is given, and one just inside the true gap may be missed. The edges' error also passes into the formation energies of charged states, and of those with a shallow or localised carrier."]}, "run_times": {"this_property": ["Our DFT code, r²SCAN single point (24 atoms, 32 k-points): 7 s on 4 vCPUs (AMD EPYC 9R45).", "Our DFT code, HSE06 single point (24 atoms, 24 k-points): 47 s on 16 vCPUs (AMD EPYC).", "Our DFT code, r²SCAN single point with band energies (24 atoms, 60 k-points, bands at 4 k-points): 12 s on 4 vCPUs (AMD EPYC).", "Our DFT code, r²SCAN DFPT Γ-point phonons, permittivity and Born charges with their ground state (24 atoms, 32 k-points, further k-points of its own for the field's response): 2.1 min on 4 vCPUs (Intel Xeon 6975P-C).", "pydefect, finite-size charge corrections, 12 runs: 2 to 4 s each on 4 vCPUs, summing to 32 s.", "Its runs, timed or not, include those on the perfect crystal, and any on an element, but not those behind its hull of competing phases."]}}